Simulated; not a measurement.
{"formula": "CaBi2O6", "space_group": "P-31m", "property": "phonon spectrum", "method": {"name": "harmonic phonons by finite displacements in r²SCAN", "program": "The DFT code for the forces and phonopy 4.13 for the interpolation, with our own scripts for the force constants and sums", "known_error": "In our tests of r²SCAN on insulators without moments, the highest optical frequency at Γ, without any longitudinal shift, was typically 1.3% from the measured one (91 crystals) and the entropy at 298 K 1.2% (62), with nine in ten within about 6 and 4%, but one soft polar mode was 30% too low."}, "notes": ["The force constants are from frozen waves at 6 distinct wavevectors, on a superlattice that is at least 11 Å across.", "The LO–TO splitting is from Born charges and ε∞ found by perturbation theory with r²SCAN.", "The optical frequencies at Γ are without the shift of the longitudinal modes.", "The sums over the modes are given whether or not the crystal survives to each temperature, and leave out anharmonicity and thermal expansion.", "An instability between the calculated wavevectors could be missed, as could a weak one to a uniform strain.", "The Debye temperature is that of a Debye spectrum with the same mean frequency, and can lie far from the usual one, which rests on the sound waves.", "The dispersion's lines are in the reciprocal axes of the conventional cell, and run from Γ up to the wave that doubles the primitive cell. A point with * is interpolated, which is least sure for the lowest branches, and can make a real mode imaginary. At ζ = 0 the longitudinal modes have their shift for that direction.", "The vibrations are calculated without spin–orbit coupling, which can shift them with such heavy atoms.", "The remaining notes are on the crystal's structure and ground state.", "The gap in r²SCAN is typically 20 to 30% too narrow, by our tests."], "caution": "The crystal's structure or ground state is in some doubt; see the notes after the results.", "structure": {"cell": {"a": 5.534, "c": 5}, "sites": [["Ca", "1a", 0, 0, 0], ["Bi", "2d", "1/3", "2/3", 0.5], ["O", "6k", 0.36, 0, 0.2713]], "relaxed_in": "r²SCAN", "starting_structure": "a calculated one from the Open Quantum Materials Database"}, "values": {"has_imaginary_modes": false, "highest_frequency_cm-1": 597, "optical_frequencies_at_gamma_cm-1": [74, 164, 186, 186, 192, 192, 227, 227, 238, 245, 245, 297, 438, 438, 443, 443, 482, 484, 492, 492, 564, 566, 566, 578], "highest_longitudinal_frequency_at_gamma_cm-1": 595, "frequencies_at_zone_boundary_cm-1": {"L": [47, 62, 82, 130, 141, 163, 165, 166, 202, 212, 217, 227, 246, 271, 333, 421, 425, 466, 480, 489, 513, 516, 519, 535, 579, 579, 594], "A": [57, 57, 79, 89, 159, 159, 170, 170, 225, 225, 238, 245, 265, 265, 273, 424, 424, 453, 453, 486, 486, 497, 557, 567, 567, 579, 580], "M": [58, 67, 75, 118, 150, 164, 172, 182, 191, 196, 222, 250, 259, 263, 313, 412, 435, 475, 480, 483, 485, 524, 543, 565, 573, 579, 590]}, "dispersion_cm-1": {"(ζ, 0, 0)": {"ζ = 0": [0, 0, 0, 74, 165, 186, 190, 192, 192, 227, 227, 238, 245, 294, 297, 438, 438, 443, 482, 484, 492, 492, 564, 566, 566, 578, 595], "ζ = 1/4*": [40, 41, 76, 88, 162, 164, 167, 189, 196, 222, 226, 241, 252, 278, 307, 425, 436, 454, 480, 482, 495, 505, 556, 566, 572, 575, 594], "ζ = 1/2": [58, 67, 75, 118, 150, 164, 172, 182, 191, 196, 222, 250, 259, 263, 313, 412, 435, 475, 480, 483, 485, 524, 543, 565, 573, 579, 590]}, "(ζ, ζ, 0)": {"ζ = 0": [0, 0, 0, 74, 165, 186, 190, 192, 192, 227, 227, 238, 245, 294, 297, 438, 438, 443, 482, 484, 492, 492, 564, 566, 566, 578, 595], "ζ = 1/3*": [71, 71, 80, 119, 119, 177, 180, 180, 186, 219, 219, 233, 258, 258, 318, 401, 458, 474, 474, 480, 480, 535, 547, 547, 578, 584, 584], "ζ = 1/2": [58, 67, 75, 118, 150, 164, 172, 182, 191, 196, 222, 250, 259, 263, 313, 412, 435, 475, 480, 483, 485, 524, 543, 565, 573, 579, 590]}, "(0, 0, ζ)": {"ζ = 0": [0, 0, 0, 74, 186, 186, 192, 192, 200, 227, 227, 245, 245, 252, 297, 438, 438, 443, 443, 484, 492, 492, 564, 566, 566, 578, 580], "ζ = 1/4": [38, 38, 55, 82, 176, 176, 178, 178, 218, 224, 224, 246, 258, 258, 289, 428, 428, 450, 450, 489, 489, 490, 561, 566, 566, 579, 581], "ζ = 1/2": [57, 57, 79, 89, 159, 159, 170, 170, 225, 225, 238, 245, 265, 265, 273, 424, 424, 453, 453, 486, 486, 497, 557, 567, 567, 579, 580]}}, "density_of_states": {"bin_width_cm-1": 40, "percent_of_modes": [1, 9, 4, 5, 14, 11, 8, 2, 2, 0, 6, 7, 12, 7, 12]}, "mean_frequency_cm-1": 326, "mean_frequency_by_element_cm-1": {"Ca": 191, "Bi": 152, "O": 406}, "debye_temperature_of_the_mean_frequency_K": 625, "widest_gap_cm-1": 64, "branch_groups": [{"branches": 15, "range_cm-1": [0, 337], "kinetic_energy_percent": {"O": 43, "Bi": 37, "Ca": 20}}, {"branches": 12, "range_cm-1": [401, 597], "kinetic_energy_percent": {"O": 96}}], "zero_point_energy_meV_per_atom": 60.5, "vibrational_free_energy_meV_per_atom": {"50 K": 60, "100 K": 58, "200 K": 47, "298 K": 29, "600 K": -66, "1000 K": -247}, "vibrational_entropy_J_per_K_mol_atoms": {"50 K": 2.0, "100 K": 6.2, "200 K": 14.7, "298 K": 21.8, "600 K": 37.1, "1000 K": 49.4}, "isochoric_heat_capacity_J_per_K_mol_atoms": {"50 K": 3.7, "100 K": 8.7, "200 K": 16.0, "298 K": 19.8, "600 K": 23.4, "1000 K": 24.4}, "isochoric_specific_heat_at_298_K_J_per_g_K": 0.321, "mean_on_site_force_constant_N_per_m": {"Ca": 94, "Bi": 463, "O": 177}, "rms_displacement_along_one_axis_at_298_K_Å": {"Ca": 0.088, "Bi": 0.075, "O": 0.094}, "rms_displacement_along_one_axis_at_0_K_Å": {"Ca": 0.049, "Bi": 0.029, "O": 0.058}, "rms_displacement_by_axis_at_298_K_Å": {"Ca": {"c": 0.083, "perpendicular to c": 0.091}, "Bi": {"c": 0.089, "perpendicular to c": 0.066}, "O": {"c": 0.099, "perpendicular to c": 0.092}}}, "ground_state": {"method": "r²SCAN", "program": "dft", "energy_above_hull_meV_per_atom": 28, "magnetic_order": "none"}, "notes_on_the_results": {"notes": ["The zone's boundary is listed only where a wave doubles the cell. The softest mode there has 77% of its kinetic energy on Bi, 12% on Ca and 10% on O. Ca moves furthest.", "The remaining notes are on the crystal's structure and ground state.", "Learned potentials relaxed some other structures of this formula and put them higher, and DFT didn't calculate them, so one may still be lower."]}, "run_times": {"this_property": ["r²SCAN single point (9 atoms, 288 k-points): 9 s on 4 vCPUs (AMD EPYC).", "r²SCAN single point, 40 runs: from 7 s (9 atoms, 288 k-points) to 48 s (36 atoms, 72 k-points) on 16 vCPUs (AMD EPYC), summing to 16 min.", "r²SCAN DFPT permittivity and Born charges with their ground state (9 atoms, 150 k-points, further k-points of its own for the field's response): 13 s on 16 vCPUs (AMD EPYC).", "phonopy, phonon spectrum and thermal properties from given force constants (9 atoms): 3 s on 4 vCPUs (Intel Xeon).", "phonopy, phonon density of states from given force constants (9 atoms): 2 s on 4 vCPUs (Intel Xeon).", "phonopy, phonon dispersion from given force constants (9 atoms): 2 s on 4 vCPUs (Intel Xeon).", "Together these used 4.3 vCPU-hours."]}}